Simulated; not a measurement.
{"material": "HfO2 with Ce on 3.12% of the cation sites, stress-free", "series": ["Fluorite oxides with 1 Ce on cation sites, in a cell of 32 formula units, stress-free: the host changes", "HfO2 with 1 X on cation sites, in a cell of 32 formula units, stress-free: the element X changes", "HfO2 with n Ce on cation sites, in a cell of 32 formula units, stress-free: the number n changes"], "method": "Plane-wave PAW DFT in our DFT code, with static nuclei, in a neutral periodic cell of 32 formula units, Hf31CeO64. Structures were searched with the learned potential PET-MAD, which also proposed the steps, and relaxed on r²SCAN+rVV10's forces at the k-point (¼, ¼, ¼). Values in r²SCAN, PBEsol and LDA are each relaxed again in that functional, on its own lattice, and HSE06's are single points on the r²SCAN+rVV10 structures. Energies, gaps and charges are taken on four k-points that include Γ, after a search for lower electronic states, which also tries spin in the main method, and in the others if the gap is narrow. A gap is between the last filled and the first empty level there, a defect's included. The smooth cutoff is centred at 570 eV, or 510 eV in HSE06. The cell's edges are free and its angles held. The polar phase's long axis is a, its polar and spacer layers alternate along b, and its polar axis is c. Space groups are those of the pure oxides. The starting state was tested for a plateau by relaxing its atoms further, towards 0.001 eV/Å, and then its cell if they moved, and any fall of over 0.5 meV per formula unit was kept. The reversed states and any minimum on a route weren't tested so. The cations are in one fixed quasi-random arrangement. Coordinations are Hoppe's effective ones, with their weighted bond lengths. The dopants' and vacancies' sites aren't searched again in the reversed state, so it can differ in energy. Uniform reversal is a climbing elastic band on which the rows of anions along c are held in step, as is the ions' net shift along a and b. The atoms are otherwise free. A barrier is its top over the starting state. That top wasn't tested for a second unstable direction, so a lower way may lie beside it. The polarisation is half the charge that a reversal moves along c, by Berry phases. Those phases, and the images' and the reversed state's energies, are at (¼, ¼, ¼). The steepest slope is the field along c at which the band's own path would run downhill throughout. Nothing is relaxed in a field, so it only estimates the intrinsic coercive field. Real films switch by nuclei and moving walls, at lower fields. The free path holds no atoms, and its barrier depends on the cell's size. It was searched with PET-MAD, on which its way between the saddles rests. The other methods have only the saddle that is highest in the main one.", "known_errors": ["The checks against measurements give mean differences, for r²SCAN+rVV10 unless another method is named. Our marks were set beforehand. A value's is in brackets, and changes between compositions or stresses have to be within 50% of their size, with 80% going the right way.", "The polarisation by the tetragonal route, against spontaneous ones inferred from Y-doped HfO2 films: 12% off on 3 values (mark 20%). This met our marks.", "That polarisation, against √3 times the remanent one of (111) HfO2 films with Ce, Y or Zr: 2.1 times as large on 5 values (mark 20%); the changes are 46% off; 2 of 2 go the right way. This missed our marks. A remanent value counts only the part of a film that is polar and switches.", "The steepest slope of a uniform reversal's energy against its polarisation, on the route where it's least, against the coercive fields along c of (111) HfO2 films with Ce, Y or Zr: 7.7 times as large on 5 values (mark 50%). This missed our marks. Films switch by nuclei and moving walls.", "Barriers have no measured values. Other dopants weren't checked, nor the effects of vacancies or strain.", "VASP's r²SCAN+rVV10 differs by 4% on 22 barriers (of 74 meV per formula unit on average).", "In undoped crystals, on 24 barriers (of 106 meV per formula unit on average), the differences from the RPA are 5% for r²SCAN+rVV10, 7% for r²SCAN, 5% for PBEsol, 9% for LDA and 12% for HSE06.", "The free path is searched twice, the second time harder, and the lower sound one is kept. ", "Our DFT code warns that the Berry phases' mesh is coarse, but 2×2×4 k-points changed 15 polarisations by 0.3% at most.", "Another quasi-random arrangement of the dopants changed 48 uniform barriers by 11% on average, and 37 meV per formula unit at most."], "starting_state": {"r²SCAN+rVV10": {"a_b_c_A": [5.241, 5.032, 5.058], "volume_per_cation_site_A3": 33.35, "by_element": {"Ce": {"coordination": 6.7, "bond_A": 2.256, "bader_charge_e": 2.41}, "Hf": {"coordination": 6.8, "bond_A": 2.133, "bader_charge_e": 2.73}, "O": {"coordination": 3.4, "bond_A": 2.134, "bader_charge_e": -1.36}}, "mean_anion_shifts_from_fluorite_A": {"tetragonal_along_a": 0.35, "polar_along_c": 0.284, "antipolar_along_c": 0.284}}, "gap_eV": {"r²SCAN+rVV10": 2.43, "HSE06": 4.07}}, "uniform_reversal": {"by the tetragonal structure": {"motion": "The threefold oxygens go back through their fluorite sites, and the same layers end polar.", "barrier_meV_per_formula_unit": {"r²SCAN+rVV10": 78.2, "r²SCAN": 77.6, "PBEsol": 72.0, "LDA": 70.2, "HSE06": 73.1}, "polarisation_uC_per_cm2": {"r²SCAN+rVV10": 53.0, "r²SCAN": 50.9, "PBEsol": 53.1, "LDA": 55.5}, "steepest_slope_as_a_field_there_and_back_MV_per_cm": {"r²SCAN+rVV10": [18.0, 18.3], "r²SCAN": [18.0, 18.1], "PBEsol": [16.8, 17.1], "LDA": [17.9, 17.9]}, "reversed_state's_energy_meV_per_formula_unit": {"r²SCAN+rVV10": -0.1, "r²SCAN": -0.1, "PBEsol": -0.1, "LDA": -0.1}, "r²SCAN+rVV10": {"tetragonal_minimum": "yes", "anions'_mean_travel_against_the_cations_A": 0.567, "effective_charge_of_an_anion_over_that_travel_e": -1.94, "images": {"charge_switched_uC_per_cm2": [0.0, 7.0, 13.7, 20.8, 28.2, 35.2, 53.0, 70.6, 77.7, 85.2, 92.1, 98.8, 105.9], "energy_meV_per_formula_unit": [0.0, 9.1, 31.5, 57.2, 74.4, 78.2, 73.7, 78.1, 74.4, 57.2, 31.6, 9.2, -0.1], "largest_force_left_eV_per_A": 0.03}}, "top": {"r²SCAN+rVV10": {"a_b_c_A": [5.203, 5.062, 5.066], "volume_per_cation_site_A3": 33.36, "by_element": {"Ce": {"coordination": 7.4, "bond_A": 2.284, "bader_charge_e": 2.42}, "Hf": {"coordination": 6.4, "bond_A": 2.129, "bader_charge_e": 2.74}, "O": {"coordination": 3.2, "bond_A": 2.133, "bader_charge_e": -1.36}}, "mean_anion_shifts_from_fluorite_A": {"tetragonal_along_a": 0.283, "polar_along_c": 0.087, "antipolar_along_c": 0.052}}, "gap_eV": {"r²SCAN+rVV10": 2.7, "HSE06": 4.25}}}, "with the layers changing roles": {"motion": "The spacer layers turn polar as the polar ones turn into spacers. Halfway is the Pbcn structure, or the tetragonal one where the antipolar shift vanishes.", "barrier_meV_per_formula_unit": {"r²SCAN+rVV10": 88.3, "r²SCAN": 61.1, "PBEsol": 86.0, "LDA": 130.1, "HSE06": 47.5}, "HSE06_along_the_band": {"about": "The r²SCAN+rVV10 top is image 4, where the start is 0. HSE06 was run on each inner image whose r²SCAN+rVV10 energy over the start is positive and exceeds 80% of HSE06's at that top, and its highest counts as its top. Its own path wasn't relaxed.", "energy_by_image_meV_per_formula_unit": {"2": 32.5, "3": 47.4, "4": 44.3, "5": 17.6, "6": -2.4, "7": 17.4, "8": 44.3, "9": 47.5, "10": 32.3}}, "another_way": "In r²SCAN+rVV10 this band keeps an antipolar shift halfway, as the Pbcn structure does. A second band to the same state, begun by the tetragonal structure, has a barrier of 78.5 meV per formula unit. So this route's other values aren't for the lowest way to that state.", "polarisation_uC_per_cm2": {"r²SCAN+rVV10": 53.0, "r²SCAN": 50.9, "PBEsol": 53.1, "LDA": 55.5}, "steepest_slope_as_a_field_there_and_back_MV_per_cm": {"r²SCAN+rVV10": [16.9, 16.9], "r²SCAN": [16.8, 16.8], "PBEsol": [16.5, 16.5], "LDA": [21.7, 21.7]}, "reversed_state's_energy_meV_per_formula_unit": {"r²SCAN+rVV10": 0.0, "r²SCAN": 0.0, "PBEsol": 0.0, "LDA": -0.1}, "antipolar_shift_near_halfway_A": {"r²SCAN+rVV10": 0.39, "r²SCAN": 0.4, "PBEsol": 0.39, "LDA": 0.38}, "r²SCAN+rVV10": {"anions'_mean_travel_against_the_cations_A": 0.567, "effective_charge_of_an_anion_over_that_travel_e": -1.94, "images": {"charge_switched_uC_per_cm2": [0.0, 10.3, 21.2, 30.4, 38.3, 47.6, 52.9, 58.4, 67.7, 75.5, 84.9, 95.7, 105.9], "energy_meV_per_formula_unit": [0.0, 16.1, 53.1, 79.8, 88.4, 77.0, 67.1, 76.9, 88.4, 79.8, 52.8, 16.1, 0.0], "largest_force_left_eV_per_A": 0.04}}, "top": {"r²SCAN+rVV10": {"a_b_c_A": [5.516, 5.007, 5.132], "volume_per_cation_site_A3": 35.43, "by_element": {"Ce": {"coordination": 6.2, "bond_A": 2.245, "bader_charge_e": 2.43}, "Hf": {"coordination": 5.8, "bond_A": 2.086, "bader_charge_e": 2.74}, "O": {"coordination": 2.9, "bond_A": 2.09, "bader_charge_e": -1.36}}, "mean_anion_shifts_from_fluorite_A": {"tetragonal_along_a": 0.479, "polar_along_c": 0.09, "antipolar_along_c": 0.312}}, "gap_eV": {"r²SCAN+rVV10": 2.55, "HSE06": 4.22}}}, "across the cation planes": {"motion": "The threefold oxygens go on through a plane of cations, by the Pbcm structure. That moves charge the opposite way to the other two routes.", "barrier_meV_per_formula_unit": {"r²SCAN+rVV10": 165.9, "r²SCAN": 179.7, "PBEsol": 168.7, "LDA": 164.9, "HSE06": 197.6}, "polarisation_uC_per_cm2": {"r²SCAN+rVV10": 68.5, "r²SCAN": 69.9, "PBEsol": 68.4, "LDA": 68.1}, "steepest_slope_as_a_field_there_and_back_MV_per_cm": {"r²SCAN+rVV10": [17.1, 17.0], "r²SCAN": [17.9, 17.9], "PBEsol": [17.5, 17.5], "LDA": [17.8, 17.8]}, "reversed_state's_energy_meV_per_formula_unit": {"r²SCAN+rVV10": -0.1, "r²SCAN": -0.1, "PBEsol": -0.1, "LDA": -0.1}, "r²SCAN+rVV10": {"anions'_mean_travel_against_the_cations_A": 0.697, "effective_charge_of_an_anion_over_that_travel_e": -2.05, "images": {"charge_switched_uC_per_cm2": [0.0, 8.0, 19.3, 34.2, 51.0, 68.5, 86.1, 102.8, 117.8, 129.0, 137.1], "energy_meV_per_formula_unit": [0.0, 10.6, 44.8, 97.5, 146.0, 165.7, 146.0, 97.5, 44.8, 10.5, -0.1], "largest_force_left_eV_per_A": 0.04}}, "top": {"r²SCAN+rVV10": {"a_b_c_A": [5.272, 4.991, 4.944], "volume_per_cation_site_A3": 32.52, "by_element": {"Ce": {"coordination": 6.5, "bond_A": 2.26, "bader_charge_e": 2.4}, "Hf": {"coordination": 6.1, "bond_A": 2.113, "bader_charge_e": 2.72}, "O": {"coordination": 3.0, "bond_A": 2.103, "bader_charge_e": -1.35}}, "mean_anion_shifts_from_fluorite_A": {"tetragonal_along_a": 0.37, "polar_along_c": 0.618, "antipolar_along_c": 0.618}}, "gap_eV": {"r²SCAN+rVV10": 2.47, "HSE06": 4.01}}}}, "easiest_uniform_route": {"r²SCAN+rVV10": "by the tetragonal structure or with the layers changing roles (within 2 meV)", "r²SCAN": "with the layers changing roles", "note": "r²SCAN+rVV10 counts the second band with the layers changing roles. The other methods have only the first bands."}, "lowest_free_path_found": {"search": "PET-MAD relaxed 14 paths, towards 3 reversed states. The one that was kept, by its r²SCAN+rVV10 top, began as the route across the cation planes, taken by single rows of oxygen. It has 5 high summits in PET-MAD, of which r²SCAN+rVV10 refined 1. No path began from the second, lower band with the layers changing roles, which might have led to a lower one.", "barrier_meV_per_formula_unit": {"r²SCAN+rVV10": 61.5, "r²SCAN": 65.5, "PBEsol": 60.2, "LDA": 60.4}, "PET-MAD": {"deepest_well_on_the_way_under_both_polar_states_meV_per_formula_unit": 12}, "r²SCAN+rVV10": {"barrier_eV_per_cell": 1.97, "barrier_over_the_lowest_uniform_one": 0.79, "rows_of_oxygen_at_the_top": {"under a fifth of the way": 0, "on their way": 3, "over four fifths of the way": 5}}, "top": {"r²SCAN+rVV10": {"a_b_c_A": [5.237, 5.005, 5.056], "volume_per_cation_site_A3": 33.13, "by_element": {"Ce": {"coordination": 6.7, "bond_A": 2.256, "bader_charge_e": 2.41}, "Hf": {"coordination": 6.7, "bond_A": 2.13, "bader_charge_e": 2.73}, "O": {"coordination": 3.4, "bond_A": 2.13, "bader_charge_e": -1.36}}, "mean_anion_shifts_from_fluorite_A": {"tetragonal_along_a": 0.317, "polar_along_c": 0.817, "antipolar_along_c": 0.813}}, "gap_eV": {"r²SCAN+rVV10": 2.49, "HSE06": 4.1}}}, "changes": {"from": "HfO2, stress-free", "the barrier to uniform reversal by the tetragonal structure, in meV per formula unit": {"r²SCAN+rVV10": -7.4, "r²SCAN": -7.0, "PBEsol": -7.8, "LDA": -8.7, "HSE06": -7.1, "methods_agree_on_the_sign": "yes"}, "the barrier to uniform reversal with the layers changing roles, in meV per formula unit": {"r²SCAN+rVV10": -4.5, "r²SCAN": -4.4, "PBEsol": -4.3, "LDA": -4.5, "HSE06": -4.5, "methods_agree_on_the_sign": "yes"}, "the barrier to uniform reversal across the cation planes, in meV per formula unit": {"r²SCAN+rVV10": -1.8, "r²SCAN": -2.3, "PBEsol": -1.8, "LDA": -1.3, "HSE06": -2.5, "methods_agree_on_the_sign": "too close to tell"}, "the barrier on the lowest free path found, in meV per formula unit": {"r²SCAN+rVV10": 0.6, "r²SCAN": 0.1, "PBEsol": 0.2, "LDA": 0.7, "HSE06": -0.3, "methods_agree_on_the_sign": "too close to tell"}, "the polarisation that reverses by the tetragonal structure, in μC/cm²": {"r²SCAN+rVV10": -0.9, "r²SCAN": -1.3, "PBEsol": -1.3, "LDA": -1.4, "methods_agree_on_the_sign": "yes"}, "the polarisation that reverses across the cation planes, in μC/cm²": {"r²SCAN+rVV10": 0.3, "r²SCAN": 0.6, "PBEsol": 0.7, "LDA": 0.7, "methods_agree_on_the_sign": "too close to tell"}}, "r²SCAN+rVV10_structure_at_the_top_by_the_tetragonal_structure": {"cell_A": [[10.406, 0.0, 0.0], [0.0, 10.124, 0.0], [0.0, 0.0, 10.132]], "fractional_positions": {"Ce": "0.0023 0.0004 0.0170", "Hf": "0.0036 0.0015 0.5136; 0.9986 0.2523 0.2667; 0.9949 0.2494 0.7617; 0.0035 0.5012 0.0140; 0.0039 0.5020 0.5135; 0.9963 0.7456 0.2651; 0.9974 0.7475 0.7614; 0.2499 0.0000 0.2655; 0.2464 0.0026 0.7610; 0.2558 0.2482 0.0112; 0.2539 0.2489 0.5129; 0.2474 0.5005 0.2625; 0.2452 0.5018 0.7631; 0.2563 0.7470 0.0142; 0.2557 0.7481 0.5130; 0.5039 0.0014 0.0124; 0.5048 0.0023 0.5127; 0.4955 0.2493 0.2620; 0.4966 0.2479 0.7623; 0.5040 0.5014 0.0118; 0.5047 0.5024 0.5121; 0.4974 0.7493 0.2615; 0.4957 0.7489 0.7624; 0.7442 0.0051 0.2630; 0.7454 0.0006 0.7625; 0.7528 0.2524 0.0142; 0.7538 0.2486 0.5136; 0.7454 0.5027 0.2628; 0.7458 0.5026 0.7623; 0.7531 0.7483 0.0121; 0.7548 0.7495 0.5119", "O": "0.1514 0.1316 0.1439; 0.1004 0.1312 0.3903; 0.1491 0.1289 0.6366; 0.1099 0.1379 0.8842; 0.0942 0.3834 0.1532; 0.1554 0.3839 0.4018; 0.0934 0.3844 0.6523; 0.1590 0.3886 0.9058; 0.1504 0.6259 0.1387; 0.1023 0.6308 0.3911; 0.1491 0.6306 0.6397; 0.0994 0.6307 0.8898; 0.1053 0.8751 0.1606; 0.1598 0.8882 0.4093; 0.0925 0.8854 0.6549; 0.1586 0.8790 0.8983; 0.3991 0.1191 0.1428; 0.3522 0.1207 0.3930; 0.3988 0.1180 0.6426; 0.3532 0.1155 0.8931; 0.3449 0.3665 0.1511; 0.4060 0.3679 0.4009; 0.3424 0.3649 0.6528; 0.4078 0.3632 0.9026; 0.3999 0.6196 0.1412; 0.3519 0.6202 0.3906; 0.3992 0.6184 0.6414; 0.3513 0.6166 0.8920; 0.3485 0.8674 0.1496; 0.4073 0.8684 0.3990; 0.3443 0.8655 0.6509; 0.4071 0.8636 0.9019; 0.6464 0.1316 0.1398; 0.6011 0.1313 0.3898; 0.6484 0.1308 0.6402; 0.6007 0.1320 0.8908; 0.5947 0.3836 0.1508; 0.6565 0.3844 0.4015; 0.5930 0.3842 0.6514; 0.6564 0.3864 0.9014; 0.6486 0.6312 0.1416; 0.6016 0.6321 0.3913; 0.6494 0.6319 0.6411; 0.6007 0.6329 0.8919; 0.5965 0.8842 0.1523; 0.6574 0.8854 0.4027; 0.5933 0.8848 0.6526; 0.6546 0.8860 0.9031; 0.8903 0.1306 0.1495; 0.8500 0.1156 0.3969; 0.8990 0.1204 0.6426; 0.8481 0.1235 0.8891; 0.8451 0.3754 0.1473; 0.9057 0.3658 0.4023; 0.8433 0.3680 0.6505; 0.9082 0.3647 0.9014; 0.8991 0.6240 0.1411; 0.8519 0.6174 0.3923; 0.8989 0.6197 0.6418; 0.8493 0.6144 0.8946; 0.8460 0.8705 0.1502; 0.9088 0.8633 0.4015; 0.8435 0.8694 0.6466; 0.8965 0.8603 0.8927"}}, "run_times": ["tighter r²SCAN+rVV10 relaxations of the phases in our DFT code, 5 runs (96 atoms): 64 to 150 s each on 8 vCPUs (AMD EPYC, Intel Xeon).", "one route's r²SCAN+rVV10 relaxations and elastic bands in our DFT code, with starts and steps from PET-MAD, 3 runs (96 atoms): 967 to 1,220 s each on 4 vCPUs (AMD EPYC).", "a search for paths with PET-MAD, and its r²SCAN+rVV10 saddles in our DFT code (96 atoms): 957 s on 8 vCPUs (AMD EPYC).", "a search for paths with PET-MAD, and its r²SCAN+rVV10 saddles in our DFT code (96 atoms): 1,208 s on 16 vCPUs (AMD EPYC).", "r²SCAN+rVV10 single points in our DFT code, with a search for lower electronic states and Bader charges (96 atoms): 1,455 s on 8 vCPUs (AMD EPYC).", "the phases, bands and saddle relaxed again in r²SCAN, in our DFT code, with steps from PET-MAD (96 atoms): 3,172 s on 4 vCPUs (AMD EPYC).", "tighter r²SCAN relaxations of the phases in our DFT code (96 atoms): 270 s on 8 vCPUs (AMD EPYC).", "r²SCAN single points in our DFT code, with a search for lower electronic states (96 atoms): 734 s on 8 vCPUs (AMD EPYC).", "the phases, bands and saddle relaxed again in PBEsol, in our DFT code, with steps from PET-MAD (96 atoms): 1,762 s on 4 vCPUs (AMD EPYC).", "tighter PBEsol relaxations of the phases in our DFT code (96 atoms): 217 s on 8 vCPUs (AMD EPYC).", "PBEsol single points in our DFT code, with a search for lower electronic states (96 atoms): 459 s on 8 vCPUs (AMD EPYC).", "the phases, bands and saddle relaxed again in LDA, in our DFT code, with steps from PET-MAD (96 atoms): 2,063 s on 4 vCPUs (AMD EPYC).", "tighter LDA relaxations of the phases in our DFT code (96 atoms): 183 s on 8 vCPUs (AMD EPYC).", "LDA single points in our DFT code, with a search for lower electronic states (96 atoms): 427 s on 8 vCPUs (AMD EPYC).", "HSE06 single points in our DFT code, with a search for lower electronic states (96 atoms): 117 s on one H200.", "r²SCAN+rVV10 single points in our DFT code, with a search for lower electronic states and Berry phases (96 atoms): 2,007 s on 8 vCPUs (AMD EPYC).", "r²SCAN single points in our DFT code, with a search for lower electronic states and Berry phases (96 atoms): 1,786 s on 8 vCPUs (AMD EPYC).", "PBEsol single points in our DFT code, with a search for lower electronic states and Berry phases (96 atoms): 1,150 s on 8 vCPUs (AMD EPYC).", "LDA single points in our DFT code, with a search for lower electronic states and Berry phases (96 atoms): 1,134 s on 8 vCPUs (AMD EPYC).", "one route's r²SCAN+rVV10 relaxations and elastic bands in our DFT code, with starts and steps from PET-MAD (96 atoms): 731 s on 8 vCPUs (AMD EPYC).", "r²SCAN+rVV10 single points in our DFT code, with a search for lower electronic states (96 atoms): 205 s on 16 vCPUs (AMD EPYC).", "HSE06 single points in our DFT code, with a search for lower electronic states (96 atoms): 119 s on one H100."]}